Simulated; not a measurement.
{"material": "amorphous Ge₁₅S₄₀Te₂₉Se₁₆", "nominal_atomic_percent": {"Ge": 15.0, "S": 40.0, "Se": 16.0, "Te": 29.0}, "how_its_cells_were_made": "A learned potential (a NEP) cooled 6 melts of about 100 atoms (starting temperature 1200 K) at 0.7 K/ps, under 0.3 GPa, and another, PET-MAD, annealed them. VASP, in r²SCAN+rVV10 without spin, then relaxed each glass's atoms and volume at 0 K. The melts were cooled under a load, which was chosen to bring six trial glasses near their measured densities. So fast a quench leaves more disorder than a real glass has, and the composition may really crystallise or unmix.", "cell": "Number 1 of 6. One cell's values scatter about the glass's.", "atoms_in_the_cell": {"Ge": 15, "S": 40, "Se": 16, "Te": 29}, "structure": {"method": "A learned potential's quench, last relaxed in r²SCAN+rVV10 by our DFT code.", "cubic_cell_side_angstrom": 14.588, "positions_angstrom": {"Ge": [[9.45, 12.78, 12.48], [12.53, 13.83, 7.58], [6.92, 5.6, 9.26], [13.19, 8.38, 8.1], [11.51, 10.49, 2.16], [2.85, 14.36, 8.63], [9.94, 7.05, 9.9], [6.04, 3.27, 7.72], [2.63, 2.73, 6.61], [8.25, 10.74, 0.53], [7.24, 10.22, 3.91], [12.55, 12.4, 13.9], [10.22, 14.25, 9.37], [0.04, 1.82, 8.73], [13.53, 11.96, 4.72]], "S": [[8.69, 12.94, 10.38], [10.26, 6.65, 7.68], [9.7, 11.79, 1.88], [13.69, 12.02, 6.97], [1.6, 3.43, 8.44], [10.42, 0.18, 12.94], [11.05, 11.25, 12.71], [8.91, 8.83, 4.36], [0.97, 0.09, 9.8], [11.18, 8.49, 1.45], [4.47, 3.9, 6.24], [0.76, 11.37, 3.64], [14.41, 12.84, 12.76], [2.94, 0.53, 6.53], [4.17, 12.4, 4.56], [11.83, 10.55, 4.39], [3.37, 6.8, 3.91], [0.46, 0.3, 1.43], [5.53, 3.91, 9.81], [2.67, 5.67, 2.44], [11.11, 8.43, 7.16], [14.32, 4.35, 1.44], [13.3, 11.39, 1.13], [7.57, 12.29, 13.61], [14.21, 0.76, 3.23], [9.67, 1.73, 10.0], [1.28, 3.33, 4.93], [13.24, 2.85, 10.16], [5.57, 1.42, 1.24], [7.6, 4.78, 7.27], [8.62, 5.42, 10.69], [11.94, 6.43, 10.73], [12.36, 13.78, 9.81], [7.68, 4.42, 1.65], [4.61, 0.52, 9.79], [9.35, 2.71, 5.45], [11.5, 14.24, 0.03], [10.33, 13.92, 7.15], [6.78, 1.2, 7.41], [6.44, 10.3, 1.81]], "Se": [[6.18, 7.79, 8.99], [9.2, 0.56, 2.36], [13.66, 1.15, 6.68], [8.86, 8.8, 13.93], [5.76, 4.29, 2.7], [7.74, 12.31, 4.89], [12.55, 13.96, 3.77], [4.13, 10.02, 13.77], [13.03, 9.93, 9.91], [2.93, 12.05, 8.0], [13.92, 6.18, 8.55], [0.28, 9.06, 6.57], [5.52, 9.11, 5.17], [12.44, 4.18, 4.66], [4.03, 0.21, 11.93], [9.29, 9.28, 10.22]], "Te": [[11.79, 6.36, 3.71], [1.01, 6.6, 6.56], [11.54, 3.71, 13.19], [0.6, 10.56, 12.55], [5.68, 12.29, 6.45], [8.44, 7.0, 2.83], [3.73, 6.11, 12.27], [7.81, 1.22, 0.39], [4.54, 13.78, 0.81], [12.67, 2.66, 0.85], [11.23, 3.14, 8.88], [2.55, 14.03, 2.56], [2.46, 2.05, 12.69], [3.73, 7.12, 8.01], [7.48, 4.95, 13.8], [13.0, 8.32, 11.91], [7.33, 8.75, 11.87], [10.08, 5.81, 14.2], [2.71, 3.25, 3.0], [5.14, 7.69, 14.08], [13.23, 6.53, 1.31], [3.98, 3.89, 14.02], [4.15, 10.89, 9.94], [2.97, 10.28, 4.4], [1.89, 10.22, 0.38], [10.47, 2.82, 3.25], [2.57, 8.7, 9.99], [7.4, 1.33, 5.07], [5.96, 6.49, 4.25]]}}, "density": {"method": "The volume that VASP's r²SCAN+rVV10 gave after the learned potential's quench.", "known_error": "It was about 4% under the measured density in 32 chalcogenide glasses and films.", "g_per_cm3": 3.92}, "thermal_conductivity": {"method": "Calculated by the harmonic theory of Allen and Feldman, in r²SCAN+rVV10 without spin, by our plane-wave PAW DFT code. That relaxed the cell's atoms again at its volume, to 0.003 eV/Å, and found its force constants by perturbation theory, at 300 eV and Γ. They were interpolated to 4×4×4 wavevectors. The long-ranged forces of the Born charges are left out in this cell, where the filled and empty levels at that k-point, which may be a defect's, lie within 0.5 eV, and the levels there are smeared by 0.05 eV. A mode's diffusivity sums its couplings to the others by the heat flux, and we gave that sum's delta function a Gaussian's standard deviation of 0.44 meV, which is four spacings of the lower half of the modes. The modes have Bose–Einstein statistics, and the structure is frozen at every temperature. Anharmonicity, the long free paths of sound waves, any electrons' heat and a film's interfaces are left out.", "known_error": "It usually reads low, and it failed its check on changes. For about 35 chalcogenide glasses and films at room temperature, it gave a median of about 0.75 of the measured value, and 0.6 to 1.15 for eight in ten. Most bulk selenides read about 0.7, as did Ge₂Sb₂Te₅, the best-measured film, while one laboratory's films and two Te-rich glasses mostly read high. It followed the changes among bulk Ge–Ga–Se glasses, but among like tellurides it did worse than assuming none. Other temperatures are unchecked, and many such glasses soften or crystallise below 600 K.", "cautions": ["Some of these results are doubtful; see the notes after them."], "at_300_k_w_per_m_k": 0.134, "along_x_y_and_z_at_300_k_w_per_m_k": [0.15, 0.136, 0.116], "by_temperature_w_per_m_k": {"100 K": 0.122, "150 K": 0.128, "200 K": 0.131, "250 K": 0.133, "300 K": 0.134, "400 K": 0.135, "500 K": 0.136, "600 K": 0.136}, "notes_on_the_results": {"cautions": ["In this cell, some interpolated modes away from Γ are imaginary, and are left out."]}}, "run_times": ["r²SCAN+rVV10 relaxation, perturbation theory and Allen–Feldman sums in our DFT code (100 atoms): 817 s on 16 vCPUs (AMD EPYC)."]}